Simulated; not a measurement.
{"material": "amorphous Si₆₈Zn₁₅Al₁₂La₅ oxide", "family": "silicate glasses and oxynitrides", "design": {"base": "Si", "second": "La", "second_percent": 5, "third": "Al", "third_percent": 12, "fourth": "Zn", "fourth_percent": 15, "nitrogen": 0}, "nominal_atomic_percent": {"Al": 4.34, "La": 1.81, "O": 63.83, "Si": 24.59, "Zn": 5.42}, "method": "One cell of this glass, which learned potentials quenched from the melt and DFT then relaxed. One cell's values scatter about the glass's. Springs kept the hot anions from pairing. So fast a quench leaves more disorder than a real glass has, and the composition may really crystallise or unmix. VASP then calculated the cells in r²SCAN+rVV10 at one k-point, without spin. A cell counts as relaxed if no force is over 0.15 eV/Å. A learned potential proposes how the ions follow a strain or a field, and directions in which it slides are pinned. That can leave one cell's modulus a fifth too high. The moduli are Voigt's averages, an upper bound. Neighbours are counted within 1.32 times the cation's usual distance to its three nearest anions, and their means are over the cations. The mean bond length averages each kind of bond's median. The formation energy is from the elements' crystals and molecules, whose runs had their own cutoff and k-meshes, with no correction. The electrons' responses are plain r²SCAN's. The spectrum is of independent electrons on a finer mesh, with the empty bands raised by HSE06's shift. Tauc's line is fitted where α is 30,000 to 200,000 per cm, and no gap is given where it ends well below the cells' lowest transitions. The index is at 633 nm, from ε∞ in a finite field, with that spectrum's dispersion.", "check_against_measurements": {"summary": "Against measurements on dense films and bulk glasses of oxides and oxynitrides, this method's mean error, and its root-mean-square error in a change, were: density 1% low and 5% (45 cases); Young's modulus 18% low and 21% (29 cases); index 1% high and 3% (34 cases); dielectric constant κ 3% low and 37% (76 cases); Tauc gap 13% low and 23% (31 cases, and 1 with no value). Over amorphous materials of all sorts, they were 1% high and 2% for 50 bond lengths, and 1% high and 13% for 53 coordination numbers. No formation energy or thermal conductivity was compared.", "properties": {"density": {"bar": "met", "least_change_taken_as_resolved": "12%"}, "Young's modulus": {"bar": "missed, with an error in a change of 21% (23% among films), against a bar of 11% and 64% for predicting no change", "least_change_taken_as_resolved": "26%"}, "refractive index": {"bar": "missed, with an error in a change of 4.1% among films, against a bar of 3.5% and 19% for predicting no change", "least_change_taken_as_resolved": "7%"}, "dielectric constant κ": {"bar": "missed, with an error in a change of 37% (45% among films), against a bar of 15% and 90% for predicting no change", "least_change_taken_as_resolved": "57%"}, "Tauc gap": {"bar": "missed, with an error in a change of 23%, against a bar of 9% and 39% for predicting no change", "least_change_taken_as_resolved": "26%"}, "mean bond length": {"bar": "missed, with an error in a change of 2.7% among films, against a bar of 2% and 22% for predicting no change", "least_change_taken_as_resolved": "4%"}, "mean coordination number": {"bar": "missed, with an error in a change of 13% (15% among films), against a bar of 10% and 69% for predicting no change", "least_change_taken_as_resolved": "17%"}}}, "atoms_in_the_cell": {"Al": 5, "La": 1, "O": 64, "Si": 25, "Zn": 5}, "density_g_per_cm3": 2.723, "youngs_modulus_gpa": 70.138, "mean_coordination": 4.056, "mean_bond_length_angstrom": 1.736, "formation_energy_ev_per_atom": -2.88, "static_dielectric_constant": 5.494, "refractive_index": 1.539, "tauc_gap_ev": 6.219, "bulk_modulus_gpa": 46.441, "shear_modulus_gpa": 28.094, "electronic_dielectric_constant": 2.343, "hse06_gap_between_levels_at_gamma_ev": 5.607, "failures": [], "structure_from_the_learned_potential": {"cubic_cell_side_angstrom": 11.278, "positions_angstrom": {"Al": [[7.39, 5.842, 2.931], [5.592, 4.029, 7.43], [5.744, 9.371, 2.026], [1.405, 6.662, 10.16], [9.84, 8.794, 6.637]], "La": [[3.654, 8.518, 8.35]], "O": [[1.76, 3.223, 0.81], [6.068, 5.542, 10.496], [10.581, 9.996, 7.751], [9.25, 9.719, 5.306], [4.401, 6.792, 4.836], [11.162, 7.752, 6.299], [5.111, 3.538, 9.074], [0.451, 6.555, 0.373], [8.406, 8.274, 7.445], [2.552, 7.039, 6.644], [5.524, 11.06, 2.346], [7.815, 0.49, 7.534], [5.238, 2.838, 6.252], [1.179, 7.491, 8.657], [1.322, 3.08, 8.068], [4.181, 2.948, 2.066], [9.527, 10.899, 2.916], [5.622, 8.694, 3.587], [7.04, 7.014, 1.701], [0.822, 4.987, 9.742], [0.663, 0.115, 1.037], [2.962, 7.452, 10.555], [7.412, 9.479, 1.289], [3.864, 4.503, 0.022], [2.711, 5.135, 2.341], [0.221, 9.045, 11.173], [7.349, 4.225, 7.504], [8.406, 5.682, 9.362], [0.7, 11.143, 9.686], [0.511, 0.763, 7.275], [7.401, 7.854, 10.499], [6.465, 2.027, 2.961], [0.469, 2.678, 5.664], [9.084, 5.459, 2.817], [5.068, 0.472, 7.414], [1.482, 9.744, 3.883], [7.331, 0.03, 4.331], [6.4, 0.86, 9.707], [9.754, 0.924, 5.212], [10.445, 3.572, 1.471], [2.886, 1.6, 6.419], [6.996, 6.564, 4.467], [4.807, 8.795, 0.666], [9.405, 7.753, 0.736], [6.044, 2.964, 0.23], [1.729, 7.025, 3.94], [0.361, 4.842, 3.445], [8.009, 3.051, 9.762], [5.939, 8.385, 6.194], [0.384, 1.444, 3.387], [4.823, 0.752, 4.763], [8.141, 1.326, 0.43], [9.736, 3.19, 3.989], [4.445, 5.324, 7.05], [2.127, 9.941, 7.797], [2.487, 8.299, 1.815], [6.222, 7.153, 8.414], [2.636, 9.966, 11.014], [10.021, 3.869, 8.368], [6.24, 9.735, 8.372], [0.523, 5.401, 7.17], [6.346, 4.551, 2.383], [11.264, 8.24, 2.434], [2.6, 4.904, 5.016]], "Si": [[8.897, 10.97, 4.406], [0.308, 4.313, 8.329], [0.745, 10.663, 8.137], [7.208, 1.944, 10.61], [7.829, 7.995, 0.768], [5.798, 3.137, 2.032], [3.259, 8.603, 0.45], [1.064, 10.441, 11.09], [5.811, 7.603, 4.718], [3.103, 3.922, 1.342], [4.515, 1.439, 6.206], [6.443, 0.121, 8.233], [10.752, 2.08, 4.54], [8.428, 4.189, 8.673], [0.959, 6.953, 7.126], [1.411, 2.056, 6.818], [10.957, 7.896, 0.906], [1.489, 8.372, 3.106], [3.56, 5.918, 5.873], [1.831, 5.44, 3.674], [10.171, 4.33, 2.911], [5.226, 4.177, 10.506], [6.843, 8.422, 7.541], [7.055, 6.526, 9.686], [5.967, 0.612, 3.629]], "Zn": [[9.596, 0.364, 7.145], [0.266, 10.813, 2.956], [0.287, 4.519, 0.3], [0.463, 1.994, 1.534], [8.285, 11.151, 1.484]]}}, "structure_relaxed_by_dft": {"cubic_cell_side_angstrom": 11.237, "positions_angstrom": {"Al": [[7.34, 5.836, 2.919], [5.603, 4.003, 7.373], [5.722, 9.347, 2.013], [1.388, 6.668, 10.119], [9.802, 8.756, 6.628]], "La": [[3.645, 8.557, 8.271]], "O": [[1.722, 3.224, 0.8], [6.091, 5.509, 10.519], [10.508, 9.954, 7.763], [9.206, 9.707, 5.323], [4.362, 6.754, 4.752], [11.143, 7.756, 6.245], [5.131, 3.548, 9.024], [0.462, 6.551, 0.397], [8.365, 8.198, 7.404], [2.557, 6.997, 6.609], [5.402, 11.021, 2.308], [7.729, 0.475, 7.474], [5.225, 2.769, 6.247], [1.167, 7.487, 8.611], [1.365, 3.084, 8.04], [4.15, 2.919, 2.048], [9.579, 10.84, 2.919], [5.614, 8.705, 3.597], [6.969, 7.023, 1.711], [0.803, 5.0, 9.701], [0.674, 0.132, 1.068], [2.95, 7.432, 10.505], [7.396, 9.479, 1.298], [3.851, 4.477, 0.005], [2.714, 5.122, 2.324], [0.215, 9.032, 11.141], [7.356, 4.198, 7.431], [8.408, 5.627, 9.337], [0.698, 11.133, 9.67], [0.461, 0.781, 7.258], [7.434, 7.823, 10.466], [6.43, 2.001, 2.95], [0.409, 2.712, 5.68], [9.036, 5.484, 2.777], [4.983, 0.404, 7.405], [1.617, 9.728, 3.907], [7.302, 11.211, 4.219], [6.345, 0.832, 9.686], [9.669, 0.952, 5.189], [10.353, 3.56, 1.441], [2.84, 1.564, 6.35], [6.964, 6.543, 4.467], [4.831, 8.752, 0.636], [9.377, 7.739, 0.826], [6.034, 2.936, 0.231], [1.719, 6.989, 3.942], [0.351, 4.816, 3.388], [7.977, 3.003, 9.692], [5.856, 8.315, 6.204], [0.375, 1.49, 3.405], [4.793, 0.693, 4.75], [8.144, 1.301, 0.414], [9.652, 3.217, 3.974], [4.473, 5.287, 6.963], [2.093, 9.943, 7.743], [2.536, 8.246, 1.825], [6.211, 7.078, 8.411], [2.637, 9.939, 10.999], [10.006, 3.813, 8.318], [6.209, 9.662, 8.364], [0.513, 5.387, 7.121], [6.313, 4.531, 2.379], [0.042, 8.277, 2.456], [2.576, 4.849, 4.991]], "Si": [[8.872, 10.925, 4.375], [0.321, 4.299, 8.288], [0.71, 10.642, 8.124], [7.184, 1.915, 10.57], [7.803, 7.985, 0.791], [5.768, 3.113, 2.024], [3.278, 8.564, 0.445], [1.07, 10.425, 11.07], [5.767, 7.577, 4.698], [3.081, 3.904, 1.322], [4.47, 1.387, 6.183], [6.38, 0.093, 8.211], [10.669, 2.114, 4.542], [8.419, 4.145, 8.617], [0.961, 6.938, 7.082], [1.386, 2.056, 6.789], [10.932, 7.895, 0.944], [1.552, 8.357, 3.124], [3.55, 5.879, 5.818], [1.821, 5.41, 3.65], [10.102, 4.336, 2.879], [5.226, 4.159, 10.47], [6.804, 8.344, 7.527], [7.066, 6.481, 9.68], [5.911, 0.579, 3.588]], "Zn": [[9.521, 0.369, 7.119], [0.377, 10.808, 3.01], [0.255, 4.532, 0.296], [0.421, 2.004, 1.537], [8.36, 11.102, 1.481]]}}, "run_times": ["melt and quench on the learned potential PET-MAD-S 1.6 (with VASP's single points, to correct its pressure), 6 runs (97 to 102 atoms): 6,066 to 6,807 s each on 4 vCPUs (AMD EPYC).", "r²SCAN+rVV10 relaxation in VASP, 6 runs (97 to 102 atoms): 687 to 1,818 s each on 16 vCPUs (AMD EPYC, Intel Xeon).", "r²SCAN response to a field in VASP, 4 runs (97 to 102 atoms): 995 to 2,555 s each on 16 vCPUs (AMD EPYC, Intel Xeon).", "r²SCAN+rVV10 force constants in VASP, 4 runs (97 to 102 atoms): 909 to 1,674 s each on 16 vCPUs (AMD EPYC).", "r²SCAN+rVV10 elastic constants in VASP, 6 runs (97 to 102 atoms): 2,084 to 2,802 s each on 16 vCPUs (AMD EPYC).", "HSE06 levels in VASP, 4 runs (97 to 102 atoms): 167 to 378 s each on 16 vCPUs (AMD EPYC, Intel Xeon).", "r²SCAN optical spectrum in VASP, 4 runs (97 to 102 atoms): 549 to 891 s each on 16 vCPUs (AMD EPYC, Intel Xeon)."]}